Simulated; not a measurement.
{"formula": "FeCH3PO3·H2O", "space_group": "P2_1", "property": "band gap", "method": {"name": "HSE06, without phonons or spin–orbit coupling", "program": "dft", "known_error": "In our tests on 44 magnetic insulators of 3d metals, HSE06 missed the measured gap, mostly an edge of absorption, by 0.7 eV on average, and was usually too wide."}, "notes": ["Excitations within a partly filled d shell can absorb light far below this gap.", "Coordinates of k are in the reciprocal axes of the conventional cell.", "The remaining notes are on the crystal's structure and ground state.", "r²SCAN+rVV10 can choose the wrong magnetic order, or give one to a crystal that really has none."], "caution": "The crystal's structure or ground state is in some doubt; see the notes after the results.", "values": {"band_gap_eV": 4.11, "gap_type": "indirect, but nearly direct", "valence_top_at": "zone-boundary point k = (0.5, 0.5, 0)", "conduction_bottom_at": "Γ", "least_direct_gap_eV": 4.12, "least_direct_gap_at": "Γ"}, "structure": {"cell": {"a": 5.662, "b": 4.751, "c": 8.596, "beta": 90.47}, "sites": [["Fe", "2a", 0.2458, 0, 0.4737], ["H", "2a", 0.0804, 0.4263, 0.9465], ["H", "2a", 0.0866, 0.3939, 0.2861], ["H", "2a", 0.2536, 0.1203, 0.9115], ["H", "2a", 0.3571, 0.4511, 0.2976], ["H", "2a", 0.3925, 0.444, 0.9623], ["C", "2a", 0.2458, 0.3485, 0.8986], ["P", "2a", 0.2614, 0.4364, 0.697], ["O", "2a", 0.0533, 0.287, 0.6106], ["O", "2a", 0.2401, 0.3025, 0.2835], ["O", "2a", 0.2543, 0.7526, 0.6782], ["O", "2a", 0.4868, 0.2978, 0.6288]], "relaxed_in": "r²SCAN+rVV10", "starting_structure": "a calculated one from the Materials Project"}, "ground_state": {"method": "r²SCAN+rVV10", "program": "dft", "energy_above_hull_meV_per_atom": 44, "band_gap_eV": 1.37, "magnetic_order": "antiferromagnetic"}, "notes_on_the_results": {"notes": ["The remaining notes are on the crystal's structure and ground state.", "The crystal's relaxation began in space group Pc with 24 atoms in the primitive cell, and didn't keep that symmetry."]}, "run_times": {"this_property": ["HSE06 single point with band energies (24 atoms, 32 k-points, bands at 8 k-points, spin-polarised): 95 s on 16 vCPUs (AMD EPYC)."]}}